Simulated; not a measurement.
{"formula": "In3Se", "space_group": "Imma", "property": "band gap", "method": {"name": "HSE06, without phonons or spin–orbit coupling, but for the values that name the coupling", "program": "dft", "known_error": "In our tests HSE06 closed several narrow gaps, of up to 0.3 eV, and an optical one of 0.75 eV. A zero can also be false where the real crystal has a lower symmetry."}, "notes": ["The calculation keeps the crystal's symmetry, so it could miss a gap that needs orbitals or charges to order, or atoms to pair."], "structure": {"cell": {"a": 7.835, "b": 8.757, "c": 6.163}, "sites": [["In", "4e", 0, 0.25, 0.1534], ["In", "8g", 0.25, 0.5119, 0.25], ["Se", "4e", 0, 0.25, 0.6933]], "relaxed_in": "r²SCAN+rVV10", "starting_structure": "a calculated one from the Alexandria database"}, "values": {"band_gap_eV": 0.0, "band_gap_with_spin_orbit_eV": 0.0}, "ground_state": {"method": "r²SCAN+rVV10", "program": "dft", "energy_above_hull_meV_per_atom": 72, "band_gap_eV": 0.0, "magnetic_order": "none"}, "notes_on_the_results": {"notes": ["When HSE06 is made self-consistent with spin–orbit coupling, there is still no gap."]}, "run_times": {"this_property": ["HSE06 single point with band energies (8 atoms, 75 k-points, bands at 6 k-points): 20 s on 16 vCPUs (AMD EPYC).", "r²SCAN+SOC single point with band energies (8 atoms, 144 k-points, with a search for the band edges over many further k-points): 16 s on 16 vCPUs (AMD EPYC).", "HSE06+SOC single point with band energies (8 atoms, 75 k-points, bands at 2 k-points): 2.1 min on 32 vCPUs (AMD EPYC).", "r²SCAN single point, 2 runs (8 atoms): 4 s (45 k-points) and 13 s (500 k-points) on 4 vCPUs (AMD EPYC).", "r²SCAN single point with band energies (8 atoms, 256 k-points, bands at 182 k-points): 8 s on 16 vCPUs (AMD EPYC).", "Together these used 79 vCPU-minutes."]}}